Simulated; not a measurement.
{"formula": "Sc5TiGa6", "space_group": "C2/m", "property": "magnetic ground state among collinear orders", "method": {"name": "r²SCAN", "program": "dft", "known_error": "On metals with no moment on V to Ni or in an f shell in our tests, it told rightly whether a magnet has a net moment or is an antiferromagnet in 4 of 7, gave moments to 7 of 18 that have no magnetic order, and made weak magnets' moments several times too large. Its competing phases and elements may have used any of our builds. Put on one zero, their energies agreed within 0.13 meV per atom in nine of ten, but about one magnetic run in fifty ended in another state."}, "notes": ["The moments are spins alone, and a site's is that within a sphere whose radius is about 0.4 of its atom's shortest bond.", "A label such as Sc1 counts that element's sites, in the structure's order.", "r²SCAN can give a metal moments that are too large, or that the real one lacks, and can choose the wrong order."], "caution": "Some of these results are doubtful; see the notes after them.", "structure": {"cell": {"a": 14.436, "b": 6.047, "c": 4.986, "beta": 93.65}, "sites": [["Sc", "2a", 0, 0, 0], ["Sc", "4i", 0.1683, 0, 0.6795], ["Sc", "4i", 0.3324, 0, 0.3133], ["Ti", "2b", 0, 0.5, 0], ["Ga", "4h", 0, 0.2604, 0.5], ["Ga", "8j", 0.1604, 0.2562, 0.1824]], "relaxed_in": "r²SCAN", "starting_structure": "a calculated one from the Alexandria database"}, "values": {"magnetic_order": "antiferromagnetic", "kind_of_order_is_decided_in_this_method": true, "net_moment_μB_per_formula_unit": 0.0, "site_moments_μB": {"Sc1": [0.34, -0.34], "Sc2": [0.3, -0.3], "Sc3": [0.29, -0.29], "Ti": [1.02, -1.02]}, "list_of_orders": [{"order": "the ground state's order (spins opposed in all of the Ti–Ti pairs at 4.99 Å, none at 6.04 Å and all at 7.84 Å)", "energy_meV_per_magnetic_atom": -20}, {"order": "parallel spins", "energy_meV_per_magnetic_atom": 0}, {"order": "spins opposed in none of the Ti–Ti pairs at 4.99 Å, all at 6.04 Å and half at 7.84 Å", "energy_meV_per_magnetic_atom": 28}, {"order": "spins opposed in none of the Ti–Ti pairs at 4.99 Å, none at 6.04 Å and all at 7.84 Å", "energy_meV_per_magnetic_atom": 29}]}, "ground_state": {"method": "r²SCAN", "program": "dft", "energy_above_hull_meV_per_atom": 52}, "notes_on_the_results": {"notes": ["By their coarse meshes of k-points, the list's energies can be several meV off.", "Spins are opposed in all of the Ti–Ti pairs at 4.99 Å and in none at 6.05 Å.", "This is the lowest state found from seven collinear starts. The list's distances and energies, per Ti, are from rougher runs with fewer k-points, on the structure relaxed from parallel spins. With the two compared states relaxed and with the full k-points, this state lies 25 meV per Ti below parallel spins. The list leaves out further states, from +31 up."]}}